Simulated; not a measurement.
{"formula": "AgCuS", "space_group": "Pnma", "property": "point defect", "of": {"defect": "Cl on S's site"}, "method": {"name": "r²SCAN supercell at one k-point, searched from several starting structures in PBEsol, corrected for its size, and set against HSE06's band edges", "program": "VASP 6.6.1, with our DFT code for the band edges and the permittivity, and pydefect 0.10.1 for the correction"}, "notes": ["Aligned by the mean electrostatic potential, HSE06's valence-band top lies 0.68 eV below r²SCAN's, and its conduction-band bottom 0.12 eV below r²SCAN's, whose gap is 0.66 eV with the supercell's settings. Unless it is said below, a deep level stays put while those edges move, so its depth changes by that edge's shift.", "Cl₂ is taken as no richer than at 1000 K and 1 bar, and all else is at 0 K.", "Only the nearest neighbours are listed, so longer bonds may be left out.", "The remaining notes are on the crystal's structure and ground state.", "A measured crystal that otherwise matches it is reported with a distortion to a lower symmetry, which the calculated one lacks.", "r²SCAN puts Cu's and Ag's filled d levels too high, so such a compound's gap is typically 0.6 to 1.1 eV too narrow, and can close."], "values": {"host_band_gap_eV": 1.22, "stable_charges": [1, -1], "transition_levels": [{"charges": "+1/-1", "above_valence_band_eV": 0.87, "below_conduction_band_eV": 0.35}], "formation_energy_with_fermi_level_at_valence_band_top_eV": {"+1": 0.7, "0": 1.69, "-1": 2.45}, "formation_energy_with_fermi_level_in_mid_gap_eV": 1.31, "growth_for_these_energies": {"favours_the_defect": "most", "chemical_potentials_from_elements_at_0_K_eV": {"Cl": -1.28, "S": -0.42}, "in_equilibrium_with": ["the phases into which the crystal would decompose, in its place", "elemental Ag", "solid Cu₃S₂ (structure by analogy)", "solid CuS from our own calculations", "solid AgCl from the Materials Project"]}}, "structure": {"cell": {"a": 8.156, "b": 3.98, "c": 6.577}, "sites": [["Ag", "4c", 0.0127, 0.25, 0.1787], ["Cu", "4c", 0.24, 0.25, 0.8015], ["S", "4c", 0.2268, 0.25, 0.4519]], "relaxed_in": "r²SCAN", "starting_structure": "a measured one from the Crystallography Open Database"}, "ground_state": {"method": "r²SCAN", "program": "our DFT code", "energy_above_hull_meV_per_atom": 17, "magnetic_order": "none"}, "notes_on_the_results": {"notes": ["Charges from +1 to −1 were calculated, in a supercell of 48 atoms whose images lie 10.3 Å apart. There, at one mean-value k-point, away from Γ, VASP relaxed 13 defect structures with PBEsol, and then, with r²SCAN, the best at each charge that the defect held. A relaxation stops, often at its first step in the second functional, once it is predicted to gain under 4 meV more in the first or 8 meV in the second, and that gain is counted. One that runs out of steps may have up to 50 meV left. The size correction (after Kumagai and Oba) uses a static permittivity of 12 to 22 by axis. Of two sites it is on the one that is lowest at a charge of +1, by 0.00 eV in PBEsol. Its other charges were started only there, and on another site its levels may differ.", "The level (+1/−1) takes more than one electron at once (negative U), and there the charge 0 lies 0.12 eV higher.", "At a charge of +1, it has 3 Cu at 2.40 to 2.72 Å and 2 Ag at 2.63 to 2.66 Å, where S had 3 Cu at 2.24 to 2.30 Å and 2 Ag at 2.50 Å. At a charge of −1, it has 3 Cu at 2.43 to 2.68 Å and 1 Ag at 2.60 Å, where S had 3 Cu at 2.24 to 2.30 Å and 2 Ag at 2.50 Å (of which 1 Ag is now 3.52 Å away), and lies 1.1 Å off the site, and 3 Ag atoms have moved 0.6 to 0.8 Å off their sites.", "These energies put the crystal 17 meV per atom above its competing phases of other formulas, which is within the functional's error, so it is taken as level with them, which narrows the chemical potentials' range or fixes them.", "The following capture's numbers are only for information, and aren't settled, since its level may in truth be shallow. At a charge of −1 the defect can capture a hole from the valence-band top, which frees 0.76 eV. Its luminescence isn't settled, since with the atoms held the charge of 0 didn't stay on the defect, so these numbers are only for information. The atoms then move, by 8.9 amu^½ Å in mass-weighted distance, and give 0.13 eV to phonons, so the emission peaks at 0.63 eV. Of that relaxation, 0.04 eV is the correction for the cell's size, mostly for the ions' polarisation beyond it. The motion and its forces are only those within the cell. By the forces that set off that motion, the phonons' mean energy is 18 meV, and so the Huang–Rhys factor is 7.4. That makes the band 0.11 eV wide at half its height in the cold, and 0.20 eV at 300 K. The two states' parabolas cross 0.75 eV up, which is the classical barrier to capture without light. Any error in HSE06's gap passes into these energies. This capture is at the level (0/−1), 0.76 eV above the valence-band top and 0.47 eV below the conduction-band bottom. That isn't among the levels above, since the state at a charge of 0 misses being stable by 0.12 eV where it comes nearest. In that state, with one unpaired electron and 41% of the atoms' spin on two Ag, one Cl, one Cu and one S, it has 3 Cu at 2.38 to 2.71 Å and 1 Ag at 2.58 Å, where S had 3 Cu at 2.24 to 2.30 Å and 2 Ag at 2.50 Å (of which 1 Ag is now 3.12 Å away), and lies 0.7 Å off the site.", "The remaining notes are on the crystal's structure and ground state.", "The crystal's relaxation began in space group Pmc2_1 with 12 atoms in the primitive cell, and ended within 0.03 Å of the higher symmetry of space group Pnma."], "on_the_method": {"known_error": "Twenty donors' levels were 0.15 eV from measured ones on average, but the seven deeper than 0.1 eV were 0.4 off and the worst 1.4; formation energies were 0.5 eV off for Schottky and Frenkel pairs, nearly all in halides, and a like calculation of neutral oxygen vacancies was 0.8 eV off."}}, "run_times": {"this_property": ["Our DFT code, r²SCAN single point, 2 runs (12 atoms): 11 s (54 k-points) and 27 s (200 k-points) on 4 vCPUs (AMD EPYC).", "Our DFT code, HSE06 single point with band energies (12 atoms, 72 k-points, bands at 2 k-points): 1.9 min on 16 vCPUs (AMD EPYC).", "Our DFT code, r²SCAN single point with band energies (12 atoms, 108 k-points, bands at 4 k-points): 17 s on 4 vCPUs (AMD EPYC).", "Our DFT code, r²SCAN DFPT Γ-point phonons, permittivity and Born charges with their ground state (12 atoms, 200 k-points, further k-points of its own for the field's response): 2.9 min on 16 vCPUs (AMD EPYC).", "pydefect, finite-size charge corrections, 13 runs: 2 to 3 s each on 4 vCPUs (AMD EPYC), summing to 28 s.", "Its runs, timed or not, include those on the perfect crystal, and any on an element, but not those behind its hull of competing phases."]}}